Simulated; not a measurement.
{"formula": "Ba5In", "space_group": "C2/m", "property": "Bader charges", "method": {"name": "r²SCAN, with Bader's analysis of the density", "program": "our DFT code", "known_error": "In our tests on over 100 crystals, our DFT code's and VASP's mean charges of an element differed by 0.01 e in the median, and by about 0.3 e at most, in perchlorates, where our DFT code's match a calculation with all the electrons."}, "notes": ["Sites are numbered by element in the order of the structure's list, and are given only where an element's atoms differ by 0.05 e or more.", "A Bader charge is not an oxidation state: in a salt it's usually smaller, and in an alloy it also counts how the atoms share the space.", "Our own script averages the atoms' charges, and gives any maximum of the density on a bond between two like atoms of a non-metal or metalloid to those atoms."], "caution": "Some of these results are doubtful; see the notes after them.", "structure": {"cell": {"a": 15.44, "b": 4.479, "c": 10.846, "beta": 113.97}, "sites": [["Ba", "2a", 0, 0, 0], ["Ba", "4i", 0.3412, 0, 0.2283], ["Ba", "4i", 0.371, 0, 0.6268], ["In", "2c", 0, 0, 0.5]], "relaxed_in": "r²SCAN", "starting_structure": "a calculated one from the Alexandria database"}, "values": {"mean_charges_e": null}, "ground_state": {"method": "r²SCAN", "program": "our DFT code", "energy_above_hull_meV_per_atom": 24, "magnetic_order": "antiferromagnetic", "kind_of_order_is_decided_in_this_method": false}, "notes_on_the_results": {"notes": ["A run for this analysis departs from the ground state's: a moment differs by 0.33 μB. So one of the two isn't converged, or they are in different states. For that reason its figures, which follow, don't count as the crystal's values.", "Bader charges, in e, as each element's mean: Ba +0.40 and In −2.02.", "Where an element's atoms differ, their charges by site are: Ba1 +0.03, Ba2 +0.51 and Ba3 +0.49.", "The atoms' regions have mean volumes, in Å³, of: Ba 55.8 and In 63.9.", "The remaining notes are on the crystal's structure and ground state.", "The magnetic order is undecided, since the lowest states are too close to rank with confidence. DFT often gives a metal weak moments that the real one lacks, so this one's may not be real."]}, "run_times": {"this_property": ["Our DFT code, r²SCAN single point with Bader charges (12 atoms, 144 k-points, spin-polarised): 6.0 min on 16 vCPUs (AMD EPYC)."]}}